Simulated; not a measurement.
{"formula": "SmBi2O4Br", "space_group": "P4/mmm", "property": "band gap", "method": {"name": "HSE06, without phonons or spin–orbit coupling, but for the values that name the coupling", "program": "our DFT code", "known_error": "In our tests on 56 compounds of Tl, Pb or Bi, HSE06 without spin–orbit coupling missed the measured gap by 0.5 eV on average, and was usually too wide."}, "notes": ["Real 4f levels can lie within the gap, and absorb light below it.", "In our tests on 16 gaps under 4 eV, HSE06 with the coupling was 0.2 eV narrower than measured on average, and it can be 1 eV narrower in an ionic crystal.", "The remaining notes are on the crystal's structure and ground state.", "Sm is calculated as trivalent, with its 4f electrons held in the core, so their moment and levels are left out. Its PAW file is pslibrary's, regenerated with an added f projector that was set by agreement with VASP.", "Sm's empty 4f level may really lie below the conduction band, and narrow the gap.", "The ground state's values with spin–orbit coupling are our DFT code's without it, plus the changes that VASP finds in r²SCAN, since our DFT code can't add it with our PAW files that hold 4f electrons in the core."], "caution": "The crystal's structure or ground state is in some doubt; see the notes after the results.", "structure": {"cell": {"a": 3.919, "c": 9.304}, "sites": [["Sm", "1a", 0, 0, 0], ["Bi", "2h", 0.5, 0.5, 0.2703], ["O", "4i", 0, 0.5, 0.1538], ["Br", "1b", 0, 0, 0.5]], "relaxed_in": "r²SCAN", "starting_structure": "a measured one from the Crystallography Open Database"}, "values": {"band_gap_eV": 2.19, "gap_type": "indirect", "valence_top_at": "R", "conduction_bottom_at": "Γ", "least_direct_gap_eV": 2.82, "least_direct_gap_at": "Γ", "band_gap_with_spin_orbit_eV": 2.02, "least_direct_gap_with_spin_orbit_eV": 2.67}, "ground_state": {"method": "r²SCAN", "program": "our DFT code", "energy_above_hull_meV_per_atom": 0, "band_gap_eV": 1.72, "band_gap_with_spin_orbit_eV": 1.54, "magnetic_order_without_4f_moments": "none"}, "notes_on_the_results": {"notes": ["The gap with spin–orbit coupling is HSE06's, less the 0.17 eV that the coupling takes from the gap in VASP's r²SCAN on this structure. That is only an estimate, and may be too wide, since VASP's band edges weren't searched for. The least direct gap with it is estimated in the same way. The coupling can't be added in our DFT code, since our PAW files with 4f electrons in the core are only scalar-relativistic.", "The remaining notes are on the crystal's structure and ground state.", "The ground state's band edges weren't searched for again with spin–orbit coupling, so its gap with that may be too wide."]}, "run_times": {"this_property": ["Our DFT code, HSE06 single point with band energies (8 atoms, 64 k-points, bands at 1 k-point): 19 s on 16 vCPUs (AMD EPYC)."]}}